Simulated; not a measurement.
{"film": "fluorosilicate glass (SiOF) with 7% F", "gas": "HCl", "method": "Plane-wave PAW DFT in VASP 6.6.1, at Γ, in fixed periodic cells with one neutral molecule or atom of the gas. The learned potential PET-MAD-S 1.6, with D3, proposed the sites and paths, and chose the optimiser's steps. Any structure here was then relaxed on r²SCAN+rVV10's own forces, with a cutoff of 400 eV and VASP's standard PAW datasets for most non-metals. Those settings also gave the vibrations, and leave multiple bonds such as N₂'s about 1% too long. Energies are single points at those structures, with more accurate datasets and a cutoff of 600 eV, in r²SCAN+rVV10, rev-vdW-DF2, PBE0-D3(BJ) and r²SCAN. The last lacks long-range dispersion, and any of them may prefer another site or path than the first's. Spin is assumed to be absent. Energies have no zero-point or thermal term, unless they say so.", "cells": "The film is modelled by 5 periodic cells, with no surface, which were chosen from 12 for a low energy and a wide gap. Each was built from chosen groups, with no dangling bond, by Wooten, Winer and Weaire's bond switching on our own rough springs, at a chosen 2.1 g/cm³, so its chemistry is assumed, and a deposited film has more defects. The learned potential PET-MAD-S 1.6 then relaxed each, with or without a brief anneal, and kept whichever of 50 or more local disturbances lowered it, and r²SCAN+rVV10 relaxed it to zero stress. This case tried 5 of them, with their atoms relaxed again in VASP.", "check_against_measurements": "This case has no verdict of its own. r²SCAN+rVV10's medians, with zero-point energy, were compared with measurements by marks that were set beforehand. For He, Ne, H₂, O₂, Ar and N₂ in plain, melt-quenched amorphous SiO₂ they're 0.07 eV from silica glass's heats of solution on average, and five bind too strongly. That passes the mark of 0.1 eV, but is 64% of their mean size, so it shows little more than that they're small. SiO₂ of ordinary density that was built by bond switching does the same.", "known_errors": "These are in r²SCAN+rVV10, with percentages of the values' mean size. A case's cells scatter by 0.12 eV (33%) on average, as a standard deviation, so a median of five is itself rough. In cells of 22 films, nearly all of light elements, eight k-points, relaxing at the final settings, or single points in a second code (our DFT code) each moved the value by at most 0.006 eV (under 2%) on average, as did eight copies of the cell with one molecule, in the learned potential. A harder search from another seed found a site more than 0.05 eV lower in 1 of 30 cells, by 0.38 eV (57% of that one).", "film_alone": {"atoms_in_a_cell": {"Si": 36, "F": 8, "O": 68}, "density_g_per_cm3": 2.19, "median_gap_at_Γ_eV": {"r²SCAN+rVV10": 6.45, "rev-vdW-DF2": 5.65, "PBE0-D3(BJ)": 8.45, "r²SCAN": 6.57}}, "definitions": "A cell's energy of solution is that of moving one molecule or atom from the vacuum to the lowest site found in that cell, and is negative where it binds. The gas has to stay whole, with no new covalent bond, though it may bind to a metal's ion, and H₂O, NH₃, HF and H₂ to any cation. The potential relaxed it from dozens of starts in each cell, and r²SCAN+rVV10 from the lowest few of those. A real film also has rare sites that cells so small lack, which could hold the first of a gas more tightly. The gas's vibrations are harmonic, with the film held. One whose force constant is negative or under 0.05 eV/Å² is listed as soft, and is raised to that wherever it's used. The film's strain energy is that of its atoms as they stand, with the gas taken away, minus the relaxed film's. Two of the film's atoms count as bonded up to 0.33 Å beyond their covalent radii's sum, but not a metal to a metal, Si or Ge, nor two cations that only share an edge. A bond is listed as broken or made only if their distance also changes by more than 0.5 Å.", "cells_with_a_value": 5, "free_gas_in_r²SCAN+rVV10": {"bonds_Å": [1.277], "wavenumbers_per_cm": [2950]}, "median_energy_of_solution_eV": {"r²SCAN+rVV10": -0.42, "rev-vdW-DF2": -0.38, "PBE0-D3(BJ)": -0.38, "r²SCAN": -0.17}, "methods_with_dispersion_agree": {"on_the_sign": true, "spread_eV": 0.04, "as_a_percent_of_r²SCAN+rVV10's": 10}, "r²SCAN+rVV10's_median_with_the_gas's_zero-point_energy_eV": -0.39, "by_cell": {"cell 1": {"energy_above_the_free_gas_eV": {"r²SCAN+rVV10": -0.48, "rev-vdW-DF2": -0.44, "PBE0-D3(BJ)": -0.44, "r²SCAN": -0.23}, "r²SCAN+rVV10": {"zero-point_energy_above_the_free_gas's_eV": 0.03, "gas's_wavenumbers_per_cm": [40, 80, 100, 190, 230, 2860], "gas's_bonds_Å": [1.286], "nearest_contacts_Å": "H···F 2.01, H···F 2.80, H···O 2.94, Cl···O 3.38, Cl···O 3.45, Cl···O 3.45", "gas's_Bader_charge": 0.02, "from_its_centre_to_the_untouched_film's_nearest_atom_Å": 3.12, "film's_largest_move_Å": "F 0.09", "film's_strain_energy_eV": 0.03, "film's_bonds_changed": "none", "gas's_atoms_from_its_centre_Å": "Cl 0.01 -0.02 0.03; H -0.35 0.73 -0.95", "film's_atoms_within_4_Å_of_that_centre": "F -0.96 2.51 -1.68; O 2.36 1.16 -2.01; O -1.89 -2.21 1.77; O -3.27 -0.02 1.14; O 3.17 1.31 0.57; O 3.25 -1.00 -0.76; O 1.63 -0.22 3.07; O 2.35 -2.13 1.43; Si 3.39 0.60 -0.87; O -1.44 -3.02 -1.21; O 1.55 2.30 2.47; F -0.46 0.21 -3.70; Si 1.82 -1.80 2.89; O -0.51 1.18 3.70; Si 1.10 1.21 3.56; Si -3.05 -1.20 2.23; O -0.09 -3.87 0.92"}}, "cell 2": {"energy_above_the_free_gas_eV": {"r²SCAN+rVV10": -0.42, "rev-vdW-DF2": -0.38, "PBE0-D3(BJ)": -0.38, "r²SCAN": -0.16}, "r²SCAN+rVV10": {"zero-point_energy_above_the_free_gas's_eV": 0.03, "gas's_wavenumbers_per_cm": [40, 70, 100, 160, 240, 2890], "gas's_bonds_Å": [1.284], "nearest_contacts_Å": "H···F 2.32, H···F 2.39, H···O 2.86, Cl···O 3.25, H···O 3.37, Cl···O 3.38", "gas's_Bader_charge": 0.02, "from_its_centre_to_the_untouched_film's_nearest_atom_Å": 2.9, "film's_largest_move_Å": "F 0.16", "film's_strain_energy_eV": 0.03, "film's_bonds_changed": "none", "gas's_atoms_from_its_centre_Å": "Cl 0.01 0.02 -0.03; H -0.31 -0.77 0.93", "film's_atoms_within_4_Å_of_that_centre": "F 1.47 -2.30 1.36; O -0.30 3.21 0.48; O -0.99 -2.39 -2.17; O -2.11 1.90 1.93; F -0.48 -1.59 3.09; O 3.21 1.50 0.13; O -2.27 -0.18 -2.75; O -1.93 -3.02 0.24; O 1.61 2.97 -1.36; Si -1.86 3.08 0.89; O 2.10 1.71 2.54; Si 3.00 -1.96 1.12; O 3.30 -0.54 1.81; O 3.29 -1.94 -0.47; Si -1.15 -3.54 -1.08; Si 3.33 1.07 1.70; Si 0.30 3.81 -0.91; O -2.73 2.79 -0.44; Si -1.54 -1.48 -3.35"}}, "cell 3": {"energy_above_the_free_gas_eV": {"r²SCAN+rVV10": -0.41, "rev-vdW-DF2": -0.36, "PBE0-D3(BJ)": -0.37, "r²SCAN": -0.16}, "r²SCAN+rVV10": {"zero-point_energy_above_the_free_gas's_eV": 0.05, "gas's_wavenumbers_per_cm": [50, 80, 110, 300, 390, 2800], "gas's_bonds_Å": [1.289], "nearest_contacts_Å": "H···O 2.02, H···O 2.71, H···O 2.77, H···Si 2.88, H···Si 2.89, Cl···O 3.09", "gas's_Bader_charge": 0.0, "from_its_centre_to_the_untouched_film's_nearest_atom_Å": 3.05, "film's_largest_move_Å": "O 0.08", "film's_strain_energy_eV": 0.03, "film's_bonds_changed": "none", "gas's_atoms_from_its_centre_Å": "Cl -0.03 0.00 -0.02; H 1.07 0.16 0.63", "film's_atoms_within_4_Å_of_that_centre": "O -2.01 -2.01 -1.28; O 2.93 0.58 1.30; O -1.20 -3.06 1.04; O 1.22 2.19 2.41; O -1.40 3.17 0.54; O 3.13 -1.59 -0.02; F 0.19 -3.35 -1.12; O 2.16 2.08 -1.88; Si -1.28 -3.25 -0.54; O -1.42 1.81 2.75; O -3.30 1.36 0.88; O -0.25 3.14 -1.92; Si -2.38 2.46 1.63; O -2.67 2.21 -1.54; Si -1.60 3.33 -1.06; O -1.28 -1.68 3.24; Si 3.90 -0.21 0.25; Si 0.02 1.88 3.45; Si 2.77 1.99 2.08"}}, "cell 4": {"energy_above_the_free_gas_eV": {"r²SCAN+rVV10": -0.44, "rev-vdW-DF2": -0.41, "PBE0-D3(BJ)": -0.43, "r²SCAN": -0.22}, "r²SCAN+rVV10": {"zero-point_energy_above_the_free_gas's_eV": 0.04, "gas's_wavenumbers_per_cm": [40, 60, 70, 240, 290, 2880], "gas's_bonds_Å": [1.285], "nearest_contacts_Å": "H···F 2.10, H···O 3.14, Cl···O 3.22, Cl···F 3.55, H···Si 3.56, Cl···O 3.56", "gas's_Bader_charge": 0.02, "from_its_centre_to_the_untouched_film's_nearest_atom_Å": 3.23, "film's_largest_move_Å": "O 0.07", "film's_strain_energy_eV": 0.02, "film's_bonds_changed": "none", "gas's_atoms_from_its_centre_Å": "Cl -0.03 -0.01 0.01; H 1.13 0.45 -0.27", "film's_atoms_within_4_Å_of_that_centre": "O -3.16 0.54 0.58; F 2.84 1.56 -0.77; O 1.78 1.27 2.69; O -0.09 2.99 1.92; F 0.67 -3.47 0.40; F 0.24 -0.82 -3.49; O 1.07 -2.85 -2.09; Si 0.43 2.05 3.13; O -2.77 -1.66 1.96; O -2.92 1.68 -1.78; Si -3.29 1.93 -0.24; O -2.30 3.04 0.36; O -0.83 1.10 3.58; O -0.56 -1.78 3.47"}}, "cell 5": {"energy_above_the_free_gas_eV": {"r²SCAN+rVV10": -0.41, "rev-vdW-DF2": -0.33, "PBE0-D3(BJ)": -0.36, "r²SCAN": -0.17}, "r²SCAN+rVV10": {"zero-point_energy_above_the_free_gas's_eV": 0.05, "gas's_wavenumbers_per_cm": [50, 90, 110, 290, 360, 2820], "gas's_bonds_Å": [1.289], "nearest_contacts_Å": "H···O 2.14, H···F 2.70, H···Si 2.93, H···O 3.16, Cl···O 3.20, H···O 3.24", "gas's_Bader_charge": 0.01, "from_its_centre_to_the_untouched_film's_nearest_atom_Å": 3.09, "film's_largest_move_Å": "O 0.30", "film's_strain_energy_eV": 0.02, "film's_bonds_changed": "none", "gas's_atoms_from_its_centre_Å": "Cl -0.02 0.00 0.03; H 0.68 0.10 -1.05", "film's_atoms_within_4_Å_of_that_centre": "F 1.45 2.68 -0.98; O -1.90 -0.74 2.51; O 1.46 -0.99 -2.72; O 0.97 2.76 1.61; O -2.55 -1.36 -1.72; O -0.35 -2.78 -1.87; F 0.28 0.40 3.41; Si 2.09 2.85 0.46; Si -1.85 -2.75 -1.31; O -1.97 -2.97 0.29; Si 1.20 -2.53 -2.24; Si -0.59 -0.92 3.45; O 2.05 -2.84 -0.91; O 3.17 1.68 0.65; O 0.33 -2.14 2.97"}}}, "run_times": ["r²SCAN+rVV10 relaxation and vibrations of the free gas, in VASP (2 atoms): 303 s on 16 vCPUs (Intel Xeon).", "single points in r²SCAN+rVV10, then rev-vdW-DF2, then r²SCAN, then PBE0-D3(BJ), in VASP, 16 runs (2 to 114 atoms): 176 to 2,713 s each on 16 vCPUs (AMD EPYC, Intel Xeon).", "r²SCAN+rVV10 relaxation of the film alone, in VASP, 10 runs (112 atoms): 262 to 731 s each on 16 vCPUs (AMD EPYC, Intel Xeon).", "the search for sites and paths with the learned potential PET-MAD-S 1.6, 5 runs (114 atoms): 1,753 to 7,098 s each on 16 vCPUs (AMD EPYC, Intel Xeon).", "r²SCAN+rVV10 relaxation of the gas at a site, in VASP, 19 runs (114 atoms): 158 to 969 s each on 16 vCPUs (AMD EPYC, Intel Xeon).", "r²SCAN+rVV10 search for the saddle at a top, in VASP, 24 runs (114 atoms): 359 to 3,302 s each on 16 vCPUs (AMD EPYC, Intel Xeon).", "r²SCAN+rVV10 relaxations from both sides of the highest top, in VASP, 5 runs (114 atoms): 1,123 to 2,343 s each on 16 vCPUs (AMD EPYC, Intel Xeon).", "single points in r²SCAN+rVV10, in VASP, 10 runs (112 atoms): 239 to 756 s each on 16 vCPUs (AMD EPYC, Intel Xeon).", "r²SCAN+rVV10 vibrations of the gas in the held film, in VASP, 10 runs (114 atoms): 595 to 1,013 s each on 16 vCPUs (AMD EPYC, Intel Xeon)."]}